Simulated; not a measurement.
{"formula": "YSb", "space_group": "Fm-3m", "property": "the elastic constants, and the bulk, shear and Young's moduli", "method": {"name": "small strains, starting from the crystal as relaxed in rVV10", "program": "VASP 6.6.1", "run_in": "rVV10", "as_run": ["VASP strained the relaxed crystal, in rVV10."], "in_general": "The cell is strained slightly along each independent direction, its atoms are relaxed, and the elastic constants are read from the stresses, in the ground state's own method and magnetic order. The moduli are Hill's means for a dense polycrystal at 0 K. They say how a perfect crystal gives at first, and nothing of when it yields or breaks. Our DFT code, VASP or ABINIT gives the forces and stresses, and our own scripts fit the constants to them. Outside our DFT code they also relax the atoms, and they correct VASP's stress for its cutoff."}, "notes": ["VASP strained the relaxed crystal, in rVV10."], "values": {"bulk_modulus_in_GPa": 60, "shear_modulus_in_GPa": 36, "Young's_modulus_in_GPa": 90}, "structure": {"cell": {"a": 6.246}, "sites": [["Y", "4a", 0, 0, 0], ["Sb", "4b", 0.5, 0.5, 0.5]], "relaxed_in": "rVV10", "starting_structure": "a measured one from the Crystallography Open Database"}, "notes_on_the_results": {"notes": ["Elastic constants in GPa (atoms relaxed under strains of about 2%): C₁₁ = 143, C₁₂ = 17.8, C₄₄ = 24.3.", "A polycrystal, by Hill's mean: bulk modulus 59.5 GPa, shear modulus 35.9 GPa, Young's modulus 89.7 GPa, Poisson's ratio 0.25."]}, "run_times": {"this_calculation": ["The learned potential PET-OMat, finite-difference Hessian to precondition DFT's relaxation, 2 runs (2 atoms): 1 s each on 4 vCPUs (AMD EPYC).", "VASP, rVV10 relaxation in a fixed cell for the elastic constants, 2 runs (2 atoms, 19×19×19 k-mesh, 1 step): 2.9 to 4.6 min each on 16 vCPUs (Intel Xeon).", "Together these used 2.0 vCPU-hours."]}}